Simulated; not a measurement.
{"formula": "MgAu6In", "space_group": "Amm2", "property": "orbital make-up of the electronic states", "method": {"name": "r²SCAN, with Löwdin's projections of the states", "program": "our DFT code", "known_error": "In our tests on 61 crystals, our DFT code and VASP agreed within 0.05 eV on a centre and 1 point on a share nine times in ten, but another choice of orbitals often changes a share by 10 to 60% of itself, and typically moves a centre by 0.1 eV, or by 0.3 for an early metal's d and 0.7 for a metal's p."}, "notes": ["Our DFT code projects the states on free atoms' orbitals, made orthogonal by Löwdin's method, and our own script averages over energy, so counts and shares are approximate.", "A shell's centre is the mean energy of the middle 80% of its filled states, over all its element's atoms, and its marks are the means around their 10% and 90% points. Its count includes its share of the bonds, so a formally empty shell has one too.", "Energies are from the Fermi level, and states are counted down to −12 eV, or −17 for In 5s and In 5p. A shell may have gaps between its marks, so its centre is a mean and needn't be a level. Weight in a distant band can pull a mark far out, and the centre too.", "Densities of states are of both spins, and are converged to about 5%, except beside narrow peaks and in dips. Those at the Fermi level are averaged over about 0.1 eV, so beside a steep edge they take in its tail.", "These states are calculated without spin–orbit coupling, which would split Au 5d and In 5p."], "caution": "Some of these results are doubtful; see the notes after them.", "structure": {"cell": {"a": 4.813, "b": 5.827, "c": 10.175}, "sites": [["Mg", "2a", 0, 0, 0], ["Au", "2a", 0, 0, 0.499], ["Au", "2b", 0.5, 0, 0.1643], ["Au", "4d", 0, 0.2492, 0.2501], ["Au", "4e", 0.5, 0.247, 0.9174], ["In", "2b", 0.5, 0, 0.666]], "relaxed_in": "r²SCAN", "starting_structure": "a calculated one from the Alexandria database"}, "values": {"filled_shells": {"Au 5d": {"electrons_per_atom": 9.7, "centre_eV": -4.77, "lower_mark_eV": -6.5, "upper_mark_eV": -3.0}, "In 5s": {"electrons_per_atom": 1.3, "centre_eV": -6.63, "lower_mark_eV": -9.4, "upper_mark_eV": -1.4}, "In 5p": {"electrons_per_atom": 2.6, "centre_eV": -4.36, "lower_mark_eV": -7.6, "upper_mark_eV": -0.7}}, "states_at_the_fermi_level_per_eV_per_atom": 0.3, "mean_states_per_eV_per_atom_in_ranges_from_the_fermi_level": {"−1.5 to 0 eV": 0.28, "−0.3 to 0 eV": 0.27, "0 to 0.3 eV": 0.31, "0 to 1.5 eV": 0.29}, "shares_at_the_fermi_level_percent": {"Au 5d": 20, "In 5p": 15, "In 5s": 6, "the rest": 59}, "states_at_the_fermi_level_per_eV_per_atom_of_its_element": {"Au 5d": 0.079, "In 5s": 0.14, "In 5p": 0.35}}, "ground_state": {"method": "r²SCAN", "program": "our DFT code", "energy_above_hull_meV_per_atom": 16, "magnetic_order": "none"}, "notes_on_the_results": {"notes": ["Within 1.5 eV of the Fermi level the density of states, per eV and atom and averaged over about 0.1 eV, is highest (0.37) at −0.90 eV. Within 1.5 eV of the Fermi level it is lowest (0.22) at the lower end of that range.", "The rest of the states lies in shells that aren't named, such as most elements' outer s, or in no orbital, as between the atoms. At the Fermi level it is so large that the named shells are a poor description. Most metals' empty p shells aren't projected on, so their neighbours' counts and shares take in part of that weight.", "The remaining notes are on the crystal's structure and ground state.", "The crystal's structure is within 0.1 Å of space group P-6m2."]}, "run_times": {"this_property": ["Our DFT code, r²SCAN single point with density of states (8 atoms, 392 k-points, 2,366-point k-mesh for the density of states): 29 s on 16 vCPUs (AMD EPYC)."]}}